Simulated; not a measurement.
{"formula": "Sc4Pt3Zn", "space_group": "R-3m", "property": "surface energy and work function", "of": {"face": "(1 1 -2 0)", "termination": "Sc4Pt3Zn, with Sc4Pt3Zn at 2.32 Å beneath it as cut"}, "method": {"name": "r²SCAN on a slab", "program": "dft", "known_error": "In our r²SCAN tests, work functions were 0.2 eV too low on average and up to 0.7 (37 faces of 16 crystals), and five elements' mean surface energies within 21% of measurement; compounds' are untested."}, "notes": ["The surface stress is rough: in our test on one face of a metal, it went from 0.8 to 1.9 N/m with the mesh and the thickness.", "The cut breaks 19.5 Sc–Pt (2.80 to 2.91 Å), 13.0 Sc–Sc (3.25 to 3.35 Å), 6.5 Pt–Zn (3.23 Å) and 6.5 Sc–Zn (2.87 Å) bonds per nm², for the two new faces together.", "The slab is bare and stoichiometric. A learned potential (PET-OMat) chose its cut and starting positions, from which r²SCAN relaxed it. A reconstruction may have been missed, and no other thickness was tried.", "The values leave out spin–orbit coupling."], "values": {"surface_energy_J_per_m2": 1.28, "work_function_eV": 3.66, "tensile_surface_stress_averaged_over_directions_N_per_m": 2.0, "outer_atoms_move_out_from_slab_middle_A": {"Sc": 0.04, "Pt": -0.26, "Zn": 0.01}}, "structure": {"cell": {"a": 4.652, "c": 22.886}, "sites": [["Sc", "6c", 0, 0, 0.123], ["Sc", "6c", 0, 0, 0.3732], ["Pt", "3a", 0, 0, 0], ["Pt", "6c", 0, 0, 0.2447], ["Zn", "3b", 0, 0, 0.5]], "relaxed_in": "r²SCAN", "starting_structure": "a calculated one from the Alexandria database", "slab": {"atoms": 40, "thickness_A": 11.6, "surface_cell": {"a": 8.06, "b": 8.09, "gamma": 70.6}}}, "ground_state": {"method": "r²SCAN", "program": "dft", "energy_above_hull_meV_per_atom": 8, "magnetic_order": "none"}, "run_times": {"this_property": ["The learned potential PET-OMat, first guess at the structure, which DFT may not use (8 atoms): 7 s on 4 vCPUs (Intel Xeon).", "The learned potential PET-OMat, screening and relaxations of candidate slabs, 3 runs (at most 112 atoms): from 41 s (1 face) to 2.4 min (15 faces) on 16 vCPUs, summing to 4.0 min.", "r²SCAN relaxation in a fixed cell, 5 runs (cell with vacuum): from 15 s (16 atoms, 64 k-points, 6 steps) to 95 s (48 atoms, 20 k-points, 5 steps) on 16 vCPUs, summing to 4.4 min.", "r²SCAN single point, 5 runs: from 44 s (16 atoms, 144 k-points, cell with vacuum) to 3.7 min (40 atoms, 49 k-points, cell with vacuum) on 4 vCPUs (Intel Xeon), summing to 9.9 min.", "r²SCAN single point, 5 runs: from 38 s (32 atoms, 84 k-points, cell with vacuum) to 2.4 min (16 atoms, 756 k-points) on 16 vCPUs, summing to 5.9 min.", "Together these used 4.5 vCPU-hours.", "These runs were for 5 cuts of its faces together."]}}